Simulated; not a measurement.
{"formula": "Li4Nb3V3Sb2O16", "space_group": "Cm", "property": "refractive index and optical absorption", "method": {"name": "r²SCAN+U by independent particles, moved to HSE06's gap, without excitons, local fields, phonons or spin–orbit coupling", "program": "dft", "known_error": "We have no test on magnets, and in our tests on 54 other crystals with direct gaps over 1.2 eV, it missed the refractive index measured below the gap by 3% on average."}, "notes": ["In a magnet one shift for all transitions is crude, and those within an ion's own shell, which colour many such crystals, are missing. If p, d or f levels of Sb form a band edge, spin–orbit coupling mixes them, which can brighten a weak or forbidden transition, though not one that parity forbids, and can shrink the spread between polarisations.", "Spin–orbit coupling, which is left out, may change the gap and this spectrum.", "The onsets share the error of HSE06's gap. In our tests on seven magnetic oxides of Ti or V, HSE06's gap was 0.9 to 2.2 eV wider than the measured one.", "Coordinates of k are in the reciprocal axes of the conventional cell.", "The remaining notes are on the crystal's structure and ground state.", "In our tests on oxides, the gap in r²SCAN with a U missed measured ones by 0.5 eV on average, and was about as often too wide as too narrow.", "r²SCAN+U can choose the wrong magnetic order, or give one to a crystal that really has none."], "caution": "Some of these results are doubtful; see the notes after them.", "structure": {"cell": {"a": 10.395, "b": 6.008, "c": 10.673, "beta": 90.88}, "sites": [["Li", "2a", 0, 0, 0], ["Li", "2a", 0.0014, 0, 0.498], ["Li", "2a", 0.3343, 0, 0.0902], ["Li", "2a", 0.6634, 0, 0.606], ["Nb", "2a", 0.1767, 0, 0.7658], ["Nb", "4b", 0.0974, 0.2666, 0.2692], ["V", "2a", 0.8311, 0, 0.2794], ["V", "4b", 0.4189, 0.2407, 0.7766], ["Sb", "2a", 0.3451, 0, 0.4759], ["Sb", "2a", 0.6733, 0, 0.9706], ["O", "2a", 0.0036, 0, 0.1814], ["O", "2a", 0.0069, 0, 0.6787], ["O", "2a", 0.1618, 0, 0.3866], ["O", "2a", 0.3257, 0, 0.8852], ["O", "2a", 0.4918, 0, 0.6827], ["O", "2a", 0.5059, 0, 0.1655], ["O", "2a", 0.6658, 0, 0.3957], ["O", "2a", 0.8454, 0, 0.8808], ["O", "4b", 0.0799, 0.233, 0.886], ["O", "4b", 0.2434, 0.2459, 0.1705], ["O", "4b", 0.2523, 0.239, 0.6772], ["O", "4b", 0.4292, 0.2573, 0.3859]], "relaxed_in": "r²SCAN+U (U = 1 eV on V)", "starting_structure": "a calculated one from the Materials Project"}, "values": {"refractive_index_at_long_wavelengths": 2.3, "electronic_permittivity": 5.27, "refractive_index_at_589_nm": 2.42, "refractive_index_at_589_nm_by_polarisation": {"at 44° from a": 2.16, "at 43° from c": 2.28, "along b": 2.78}, "birefringence_at_long_wavelengths": 0.238, "birefringence_at_589_nm": 0.618, "abbe_number": null, "onset_of_direct_absorption_at_1_per_μm_eV": 1.8, "onset_above_band_gap_eV": 0.1, "onset_of_direct_absorption_at_10_per_μm_eV": 3.0, "direct_absorption_at_589_nm_per_μm": 1.9, "efficiency_of_an_ideal_solar_cell_0.5_μm_thick_by_direct_absorption_percent": 24.5}, "ground_state": {"method": "r²SCAN+U", "program": "dft", "energy_above_hull_meV_per_atom": 134, "magnetic_order": "ferrimagnetic", "kind_of_order_is_decided_in_this_method": false}, "notes_on_the_results": {"notes": ["Every transition is moved up by 0.82 eV, which makes the least direct gap 1.80 eV, as in HSE06. The band gap in HSE06 is 1.70 eV, and without a phonon or the flip of a spin nothing is absorbed between the two.", "The transition across r²SCAN+U's least direct gap, at the zone-boundary point k = (1, 0, −0.5), is weak: its Kane energy 2|p|²/m is 0.12 eV, as a mean over polarisations. No transition at that point up to 3.0 eV higher has a mean Kane energy of 1 eV.", "Some polarisation reaches 1 per μm at 1.80 eV, and at 1.90 eV all of them do, a spread of 0.10 eV.", "Up to 9 eV, the mean ε₂, smoothed, has 7 peaks, of which the lowest in energy and the most prominent are 1.1 at 1.9 eV, 3.4 at 3.5 eV, 2.8 at 5.1 eV and 5.7 at 7.8 eV.", "Light of 589 nm lies above the direct gap, so the index there is the real part of a complex one, which we haven't tested and which can change fast with the wavelength. The mean index doesn't rise from 656 nm to 486, where it is 2.54 and 2.35, so it has no Abbe number.", "Sunlight (AM1.5G) offers 22.5 mA/cm² above the band gap of 1.70 eV, of which a film 500 nm thick on a mirror, with no reflection at its front, absorbs 19.1. With only the radiative loss of a perfect absorber with that gap, a film's efficiency would be 24.5%.", "HSE06 can hold up moments and open a false gap in a compound of a 4d or 5d metal that is really a metal, as many ruthenates and molybdates are.", "The remaining notes are on the crystal's structure and ground state.", "Started from a learned potential's guess instead, DFT relaxes the crystal into another form, with space group Cm and 12.16 Å³ per atom, which is 9 meV per atom lower, and which the energy above the hull doesn't count.", "The magnetic order is undecided, since most of the net moment is that of V spins, alone or in chains or layers, on which the other spins' couplings largely cancel, and no order was obtained that differs only in that these alternate."]}, "run_times": {"this_property": ["HSE06 single point with band energies (28 atoms, 24 k-points, bands at 7 k-points, spin-polarised): 9.0 min on 16 vCPUs (AMD EPYC).", "r²SCAN+U single point with independent-particle optics, 2 runs (28 atoms, 108 k-points, spin-polarised): 1.8 min (1 k-point for the optics, 65 empty bands) and 59 min (106 empty bands) on 16 vCPUs (AMD EPYC).", "Together these used 19 vCPU-hours."]}}